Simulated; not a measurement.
{"formula": "Ca4PtO6", "space_group": "R-3c", "property": "phonon spectrum", "method": {"name": "harmonic phonons by finite displacements in r²SCAN", "program": "The DFT code for the forces and phonopy 4.13 for the interpolation, with our own scripts for the force constants and sums", "known_error": "In our tests of r²SCAN on insulators without moments, the highest optical frequency at Γ, without any longitudinal shift, was typically 1.3% from the measured one (91 crystals) and the entropy at 298 K 1.2% (62), with nine in ten within about 6 and 4%, but one soft polar mode was 30% too low."}, "notes": ["The force constants are from frozen waves at 4 distinct wavevectors, on a superlattice that is at least 13 Å across.", "The LO–TO splitting is from Born charges and ε∞ found by perturbation theory with r²SCAN.", "The optical frequencies at Γ are without the shift of the longitudinal modes.", "The sums over the modes are given whether or not the crystal survives to each temperature, and leave out anharmonicity and thermal expansion.", "An instability between the calculated wavevectors could be missed, as could a weak one to a uniform strain.", "The Debye temperature is that of a Debye spectrum with the same mean frequency, and can lie far from the usual one, which rests on the sound waves.", "The dispersion's lines are in the reciprocal axes of the conventional cell, and run from Γ up to the wave that doubles the primitive cell. A point with * is interpolated, which is least sure for the lowest branches, and can make a real mode imaginary. At ζ = 0 the longitudinal modes have their shift for that direction.", "Wavevectors q are in the reciprocal axes of the conventional cell.", "The values leave out spin–orbit coupling.", "The remaining notes are on the crystal's structure and ground state.", "In our tests on compounds of Rh, Ir, Pd, Pt or Au with oxygen or a halogen, the gap in r²SCAN was typically 30 to 50% narrower than HSE06's, which may itself be too wide."], "values": {"has_imaginary_modes": false, "highest_frequency_cm-1": 647, "optical_frequencies_at_gamma_cm-1": [113, 113, 123, 123, 148, 148, 151, 154, 157, 158, 167, 167, 174, 174, 176, 185, 213, 216, 216, 219, 237, 239, 239, 248, 248, 260, 260, 263, 286, 286, 303, 303, 307, 310, 312, 312, 329, 341, 341, 357, 357, 373, 373, 377, 377, 406, 416, 416, 417, 432, 470, 504, 515, 515, 550, 564, 564, 597, 597, 611, 611, 618, 628], "highest_longitudinal_frequency_at_gamma_cm-1": 647, "frequencies_at_zone_boundary_cm-1": {"q = (1/2, 0, 1/2)": [68, 68, 84, 84, 130, 130, 141, 141, 146, 146, 159, 159, 160, 160, 174, 174, 188, 188, 193, 193, 210, 210, 226, 226, 240, 240, 245, 245, 261, 261, 273, 273, 295, 295, 303, 303, 317, 317, 324, 324, 334, 334, 363, 363, 374, 374, 391, 391, 403, 403, 426, 426, 456, 456, 530, 530, 545, 545, 582, 582, 605, 605, 623, 623, 628, 628], "q = (0, 1/2, 1)": [77, 99, 103, 106, 114, 128, 135, 144, 148, 149, 152, 153, 166, 169, 171, 183, 185, 193, 199, 204, 212, 212, 216, 221, 229, 235, 238, 243, 248, 253, 265, 281, 285, 291, 297, 304, 310, 323, 327, 336, 342, 347, 354, 355, 376, 381, 387, 400, 401, 401, 414, 447, 449, 455, 522, 527, 562, 575, 577, 588, 606, 609, 615, 618, 626, 635], "q = (0, 0, 3/2)": [106, 106, 122, 122, 122, 122, 136, 136, 154, 154, 154, 154, 172, 172, 172, 172, 175, 175, 213, 213, 213, 213, 219, 219, 219, 219, 222, 222, 263, 263, 273, 273, 273, 273, 311, 311, 327, 327, 337, 337, 337, 337, 360, 360, 360, 360, 399, 399, 399, 399, 419, 419, 448, 448, 567, 567, 567, 567, 589, 589, 613, 613, 613, 613, 621, 621]}, "dispersion_cm-1": {"(ζ, 0, 0)": {"ζ = 0": [0, 0, 0, 113, 113, 123, 124, 148, 151, 154, 157, 158, 164, 167, 167, 174, 176, 185, 190, 213, 216, 216, 219, 237, 239, 248, 248, 260, 261, 263, 277, 286, 286, 303, 307, 310, 312, 312, 320, 329, 341, 351, 357, 357, 373, 373, 377, 378, 406, 416, 417, 428, 432, 470, 504, 515, 540, 550, 564, 597, 597, 611, 611, 618, 628, 647], "ζ = 3/4*": [87, 90, 98, 105, 125, 132, 134, 134, 135, 150, 153, 163, 163, 167, 170, 171, 181, 192, 204, 206, 211, 219, 221, 225, 229, 233, 235, 245, 247, 255, 264, 274, 287, 300, 301, 303, 319, 320, 323, 337, 341, 346, 359, 364, 367, 378, 385, 392, 404, 405, 415, 443, 444, 453, 530, 536, 558, 576, 581, 583, 606, 608, 615, 619, 626, 632], "ζ = 3/2": [77, 99, 103, 106, 114, 128, 135, 144, 148, 149, 152, 153, 166, 169, 171, 183, 185, 193, 199, 204, 212, 212, 216, 221, 229, 235, 238, 243, 248, 253, 265, 281, 285, 291, 297, 304, 310, 323, 327, 336, 342, 347, 354, 355, 376, 381, 387, 400, 401, 401, 414, 447, 449, 455, 522, 527, 562, 575, 577, 588, 606, 609, 615, 618, 626, 635]}, "(ζ, ζ, 0)": {"ζ = 0": [0, 0, 0, 113, 113, 123, 124, 148, 151, 154, 157, 158, 164, 167, 167, 174, 176, 185, 190, 213, 216, 216, 219, 237, 239, 248, 248, 260, 261, 263, 277, 286, 286, 303, 307, 310, 312, 312, 320, 329, 341, 351, 357, 357, 373, 373, 377, 378, 406, 416, 417, 428, 432, 470, 504, 515, 540, 550, 564, 597, 597, 611, 611, 618, 628, 647], "ζ = 1/3*": [59, 79, 104, 107, 116, 121, 134, 143, 151, 152, 155, 156, 164, 169, 173, 175, 185, 190, 198, 200, 218, 220, 220, 221, 229, 238, 239, 247, 253, 253, 265, 277, 294, 296, 300, 302, 310, 320, 327, 330, 342, 347, 351, 364, 375, 377, 385, 391, 403, 407, 412, 445, 445, 458, 525, 531, 550, 558, 577, 589, 604, 611, 615, 618, 629, 638], "ζ = 1/2": [77, 99, 103, 106, 114, 128, 135, 144, 148, 149, 152, 153, 166, 169, 171, 183, 185, 193, 199, 204, 212, 212, 216, 221, 229, 235, 238, 243, 248, 253, 265, 281, 285, 291, 297, 304, 310, 323, 327, 336, 342, 347, 354, 355, 376, 381, 387, 400, 401, 401, 414, 447, 449, 455, 522, 527, 562, 575, 577, 588, 606, 609, 615, 618, 626, 635]}, "(0, 0, ζ)": {"ζ = 0": [0, 0, 0, 113, 113, 123, 123, 148, 148, 151, 154, 157, 167, 167, 172, 174, 174, 185, 197, 213, 216, 216, 219, 237, 239, 239, 248, 248, 261, 261, 263, 286, 286, 303, 303, 307, 312, 312, 317, 329, 341, 341, 357, 357, 373, 373, 377, 377, 416, 416, 417, 432, 459, 470, 515, 515, 550, 564, 564, 597, 597, 611, 611, 618, 628, 635], "ζ = 3/4*": [77, 77, 106, 113, 113, 125, 136, 139, 139, 145, 152, 152, 158, 158, 165, 175, 175, 193, 203, 213, 217, 217, 219, 219, 237, 237, 239, 252, 252, 269, 270, 270, 275, 301, 304, 304, 317, 318, 318, 343, 343, 353, 361, 361, 366, 366, 390, 390, 407, 407, 411, 440, 450, 456, 527, 527, 556, 572, 572, 596, 596, 615, 620, 620, 621, 623], "ζ = 3/2": [106, 106, 122, 122, 122, 122, 136, 136, 154, 154, 154, 154, 172, 172, 172, 172, 175, 175, 213, 213, 213, 213, 219, 219, 219, 219, 222, 222, 263, 263, 273, 273, 273, 273, 311, 311, 327, 327, 337, 337, 337, 337, 360, 360, 360, 360, 399, 399, 399, 399, 419, 419, 448, 448, 567, 567, 567, 567, 589, 589, 613, 613, 613, 613, 621, 621]}}, "density_of_states": {"bin_width_cm-1": 40, "percent_of_modes": [0, 2, 5, 12, 9, 11, 8, 9, 8, 8, 5, 4, 0, 5, 4, 9, 0]}, "mean_frequency_cm-1": 316, "mean_frequency_by_element_cm-1": {"Ca": 220, "Pt": 199, "O": 399}, "debye_temperature_of_the_mean_frequency_K": 605, "widest_gap_cm-1": 34, "branch_groups": [{"branches": 54, "range_cm-1": [0, 470], "kinetic_energy_percent": {"O": 46, "Ca": 44}}, {"branches": 12, "range_cm-1": [504, 647], "kinetic_energy_percent": {"O": 93}}], "zero_point_energy_meV_per_atom": 58.7, "vibrational_free_energy_meV_per_atom": {"50 K": 59, "100 K": 57, "200 K": 48, "298 K": 31, "600 K": -61, "1000 K": -238}, "vibrational_entropy_J_per_K_mol_atoms": {"50 K": 1.0, "100 K": 4.6, "200 K": 13.3, "298 K": 20.7, "600 K": 36.1, "1000 K": 48.4}, "isochoric_heat_capacity_J_per_K_mol_atoms": {"50 K": 2.6, "100 K": 8.5, "200 K": 16.5, "298 K": 20.2, "600 K": 23.5, "1000 K": 24.4}, "isochoric_specific_heat_at_298_K_J_per_g_K": 0.492, "mean_on_site_force_constant_N_per_m": {"Ca": 131, "Pt": 705, "O": 172}, "rms_displacement_along_one_axis_at_298_K_Å": {"Ca": 0.081, "Pt": 0.055, "O": 0.087}, "rms_displacement_along_one_axis_at_0_K_Å": {"Ca": 0.047, "Pt": 0.026, "O": 0.058}, "rms_displacement_by_axis_at_298_K_Å": {"Ca": {"c": 0.077, "perpendicular to c": 0.083}, "Pt": {"c": 0.052, "perpendicular to c": 0.057}, "O": {"c": 0.077, "perpendicular to c": 0.091}}}, "structure": {"cell": {"a": 9.317, "c": 11.209}, "sites": [["Ca", "6a", 0, 0, 0.25], ["Ca", "18e", 0.3635, 0, 0.25], ["Pt", "6b", 0, 0, 0], ["O", "36f", 0.0334, 0.1923, 0.3951]], "relaxed_in": "r²SCAN", "starting_structure": "a measured one from the Crystallography Open Database"}, "ground_state": {"method": "r²SCAN", "program": "dft", "energy_above_hull_meV_per_atom": 5, "magnetic_order": "none"}, "notes_on_the_results": {"notes": ["The zone's boundary is listed only where a wave doubles the cell. The softest mode there has 37% of its kinetic energy on Pt, 36% on Ca and 26% on O, and moves the atoms mostly perpendicular to c."]}, "run_times": {"this_property": ["r²SCAN single point (22 atoms, 4×4×4 k-mesh): 19 s on 4 vCPUs (AMD EPYC).", "r²SCAN single point, 56 runs: from 9 s (22 atoms, 4×4×4 k-mesh) to 31 s (44 atoms, 32 k-points) on 16 vCPUs (AMD EPYC), summing to 21 min.", "r²SCAN DFPT permittivity and Born charges with their ground state (22 atoms, 54 k-points, further k-points of its own for the field's response): 15 s on 16 vCPUs (AMD EPYC).", "phonopy, phonon spectrum and thermal properties from given force constants (22 atoms): 3 s on 4 vCPUs (AMD EPYC).", "phonopy, phonon density of states from given force constants (22 atoms): 3 s on 4 vCPUs (AMD EPYC).", "phonopy, phonon dispersion from given force constants (22 atoms): 2 s on 4 vCPUs (AMD EPYC).", "Together these used 5.6 vCPU-hours."]}}